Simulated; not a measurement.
{"formula": "CaNiTi2O6", "space_group": "C2/c", "property": "band gap and magnetic moments under pressure", "method": {"name": "r²SCAN+U (U = 2.4 eV on Ni and 1.4 eV on Ti), from cells of slightly less and more volume with the shape and atoms relaxed, at 0 K", "program": "dft", "known_error": "In our tests of r²SCAN on nine mostly stiff crystals without moments, the gap's dE/d ln V was on average 1.0 eV from the measured one and its dE/dP 7 meV per GPa, though a soft crystal's error per GPa can be many times that, and those tests say nothing of a magnet's slopes."}, "notes": ["The remaining notes are on the crystal's structure and ground state.", "In our tests on oxides of divalent Mn or Ni, the gap in r²SCAN with a U was mostly too narrow, by up to 1.8 eV.", "r²SCAN+U can choose the wrong magnetic order, or give one to a crystal that really has none."], "caution": "Some of these results are doubtful; see the notes after them.", "structure": {"cell": {"a": 10.968, "b": 8.862, "c": 5.397, "beta": 113.33}, "sites": [["Ca", "4e", 0, 0.1874, 0.25], ["Ni", "4e", 0, 0.5726, 0.25], ["Ti", "8f", 0.2311, 0.103, 0.8646], ["O", "8f", 0.1048, 0.4045, 0.1596], ["O", "8f", 0.1373, 0.0046, 0.0466], ["O", "8f", 0.1532, 0.2822, 0.7548]], "relaxed_in": "r²SCAN+U (U = 2.4 eV on Ni and 1.4 eV on Ti)", "starting_structure": "a calculated one from the Open Quantum Materials Database"}, "values": {"gap_slope_with_pressure_meV_per_GPa": null, "gap_slope_with_log_volume_eV": null, "least_direct_gap_slope_with_log_volume_eV": null, "log_moment_slope_with_log_volume": null, "hydrostatic_bulk_modulus_GPa": null}, "ground_state": {"method": "r²SCAN+U", "program": "dft", "energy_above_hull_meV_per_atom": 63, "band_gap_eV": 3.27, "magnetic_order": "ferromagnetic", "kind_of_order_is_decided_in_this_method": false}, "notes_on_the_results": {"notes": ["Under pressure the structure rearranges, with atoms moving by up to 0.16 Å, so the numbers that follow may be far off, and don't count as results. With 2% less and more volume (steps of 0.02 in ln V), and the shape and atoms relaxed, in the same magnetic order, the pressure changes by +0.58 and −1.31 GPa, which is a bulk modulus of 47.2 GPa. Each 1% of volume changes a by 0.01%, b by 0.14% and c by 0.69%, and the angles too. The r²SCAN+U gap changes by −42 meV when squeezed and by +67 meV when stretched. Those make no single slope. The squeezed side alone gives a dE/d ln V of 2.08 eV and the stretched side 3.33, and neither counts as a result. The least direct gap changes by −30 meV when squeezed and by +63 meV when stretched. Those make no single slope. The squeezed side alone gives a dE/d ln V of 1.52 eV and the stretched side 3.15, and neither counts as a result. The integral of the spin density's size, which is 0.21 μB per atom, changes by +0.13% when squeezed and by −0.10% when stretched, so d ln m/d ln V is −0.06. The net moment doesn't change.", "The remaining notes are on the crystal's structure and ground state.", "The crystal's relaxation moved far from the starting structure.", "The magnetic order is undecided, since the lowest states are too close to rank with confidence."]}, "run_times": {"this_property": ["r²SCAN+U relaxation in a fixed cell, 9 runs (20 atoms, 175 k-points, spin-polarised): from 35 s (2 steps) to 77 s (6 steps) on 16 vCPUs (AMD EPYC), summing to 8.9 min.", "r²SCAN+U single point with band energies, 3 runs (20 atoms, 175 k-points, spin-polarised): from 19 s (bands at 61 k-points) to 31 s (bands at 62 k-points) on 16 vCPUs (AMD EPYC), summing to 80 s.", "Together these used 2.7 vCPU-hours."]}}